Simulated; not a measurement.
{"material": "amorphous SiO₂/largely crystalline HfO₂ with an oxide layer of 75% La and 25% Lu", "family": "dipole layers between amorphous silica and largely crystalline hafnia", "design": {"dopant": "Lu", "codopant": "La", "share": 75}, "added_cations_1e14_per_cm2": {"La": 5.44, "Lu": 1.81}, "method": "Learned potentials made this structure. NEP89 quenched the two films, and PET-MAD relaxed them, and then, with every mass set to 25 u, melted the middle of the stack at 5000 K, held it at 3200 K for 4.5 ps, cooled it to 1400 K in 9 ps and then to 100 K, and relaxed it. r²SCAN at 500 eV (PAW, Γ point, dipole correction) then relaxed it for up to 12 steps, towards 0.12 eV/Å. Atoms tagged 0 stayed where the potentials put them, and those tagged 2 moved as one body. The undoped stacks' and crystalline oxides' values were calculated beforehand in the DFT code, with the same PAW files. A threshold shift is the vacuum step of a blank, which is the same stack with a layer of HfO₂, less this stack's.", "check_against_measurements": "This method missed its check: for six elements, differences between mean shifts were 0.32 V off, where 0.25 was allowed and predicting no change gives 0.44. That supports a large change's direction, and not its size. The other quantities are unchecked. No measured shift was compared for Lu.", "limits": "There is no silicon channel, gate metal or fixed charge, and the layer was put at the interface by hand. The potentials have no explicit long-range electrostatics. PET-MAD's energies favour large dipoles more than r²SCAN's do, so it probably exaggerates differences between layers. The slab's free faces can set its gap. The melt's height is fixed by an assumed volume for each oxide, which the added thickness mostly repeats.", "note": "This is one small glass. Its step scatters from glass to glass by 0.6 to 1.2 V, depending on the layer, so only the mean of many is a prediction. A state's shares are as the DFT code divides it among the atoms, and another division would give other shares.", "zero_of_the_shifts": "The blank only adds HfO₂ to HfO₂, which should shift nothing, yet its vacuum step lies 0.26 ± 0.05 V from that of the stack with no layer, for an unknown cause. So the zero of these shifts is unsure by about that much, and those from the blank were mostly more negative than the measured ones.", "threshold_shift_of_all_cells_V": {"mean": -0.518, "standard_error": 0.065, "cells": 128, "mean_from_the_stack_with_no_layer": -0.254}, "r2SCAN": {"vacuum_step_hafnia_less_silica_eV": -0.707, "slab_gap_eV": 4.306, "highest_filled_state_shares": {"O": 0.95, "Si": 0.0, "Hf": 0.04, "La": 0.0, "Lu": 0.0}, "lowest_empty_state_shares": {"O": 0.49, "Si": 0.02, "Hf": 0.21, "La": 0.25, "Lu": 0.02}, "threshold_shift_V": -0.721, "largest_force_left_eV_per_angstrom": 0.119, "dopants": {"La": {"effective_coordination_number": 5.14, "oxygen_bond_angstrom": 2.427, "share_of_its_oxygens_on_Si": 0.43, "share_of_its_oxygens_on_Hf": 0.48}, "Lu": {"effective_coordination_number": 5.05, "oxygen_bond_angstrom": 2.179, "share_of_its_oxygens_on_Si": 0.67, "share_of_its_oxygens_on_Hf": 0.11}}, "Si_O_Si_bridges": 42, "oxygens_on_one_Si": 12, "O_O_bonds": 0}, "structure_from_the_learned_potentials": {"cell_angstrom": [10.5, 10.5, 30.0], "elements": "O Si Si Si O O O Si O O O Si Si O Si O Si Si Si O Si O O Si O O O Si Si O O O O O Si O O Si O O Si O O O O Si O O Si O O O O Si O Si O O O Si Si O O Si O O O O O O O O O O O O O O O Hf O O O Hf O O O Hf O O Hf O Hf O O O O Hf O O O Hf O O Hf O O Hf Hf Hf O O O Hf O Hf O O O O O Hf Hf Hf Hf O O O Hf Hf O O Hf O O O Hf Hf Hf O Hf O O O La La Lu La La Lu O O O O O La O O O La O O O O", "tags": "00111100000110111001000110100110001110100111110011010100111110001101111012212111111212121221211121122221122121122121221212122111122212221121222111111111111111111111", "positions_angstrom": [[3.377, 3.662, 6.14], [4.443, 4.417, 7.124], [6.767, 6.081, 9.318], [2.628, 3.759, 17.599], [8.116, 5.603, 14.914], [1.917, 5.956, 11.988], [4.053, 10.207, 8.589], [3.452, 9.07, 7.586], [10.32, 10.194, 5.954], [0.429, 7.787, 7.237], [9.6, 4.135, 7.451], [4.245, 8.808, 12.102], [4.818, 0.342, 9.859], [0.727, 4.237, 5.496], [7.052, 4.717, 14.066], [1.014, 2.607, 15.28], [1.392, 7.497, 11.664], [1.226, 7.245, 8.585], [0.24, 4.218, 8.57], [3.41, 6.935, 18.791], [5.361, 7.169, 7.068], [0.87, 9.965, 8.408], [9.397, 2.346, 5.463], [6.615, 6.944, 12.047], [0.795, 1.306, 10.245], [4.699, 8.564, 6.682], [7.317, 1.718, 11.353], [9.644, 3.925, 5.864], [10.428, 0.563, 9.084], [2.716, 8.39, 11.962], [8.907, 0.418, 9.699], [4.219, 6.012, 7.001], [7.773, 5.666, 8.096], [6.551, 6.678, 6.076], [0.297, 2.613, 11.084], [0.192, 5.094, 13.795], [10.187, 3.66, 9.983], [0.819, 9.331, 6.908], [6.165, 5.712, 13.066], [2.749, 7.837, 8.424], [1.814, 3.294, 6.343], [7.445, 6.601, 10.687], [4.756, 9.088, 13.613], [3.406, 3.434, 16.191], [5.959, 4.0, 15.003], [1.46, 4.691, 12.898], [6.019, 4.172, 6.731], [0.948, 5.666, 8.681], [7.459, 1.175, 9.822], [6.873, 2.453, 8.936], [9.992, 1.498, 7.83], [0.262, 7.945, 12.669], [1.41, 1.772, 5.932], [5.45, 3.258, 9.387], [2.364, 9.515, 6.458], [7.235, 5.285, 6.586], [4.401, 10.176, 11.255], [1.424, 3.387, 11.909], [0.87, 7.696, 10.12], [8.178, 2.16, 12.646], [2.576, 2.772, 14.877], [4.112, 3.984, 8.649], [5.928, 7.349, 8.596], [10.37, 1.303, 6.249], [6.062, 4.7, 9.897], [9.734, 2.122, 12.199], [1.483, 3.366, 7.941], [6.388, 10.49, 9.617], [4.666, 1.97, 10.061], [7.833, 3.658, 13.115], [2.689, 4.175, 13.921], [8.346, 4.826, 5.47], [8.924, 10.065, 17.374], [3.361, 5.368, 22.72], [10.36, 0.117, 22.717], [8.545, 1.51, 20.872], [6.86, 7.895, 22.529], [6.848, 4.294, 18.776], [2.114, 2.445, 18.401], [3.451, 8.069, 20.397], [5.166, 6.767, 20.766], [1.715, 1.464, 20.782], [10.139, 6.588, 18.82], [10.361, 3.894, 24.105], [0.92, 8.829, 18.859], [8.609, 2.6, 24.477], [3.786, 4.164, 18.637], [1.61, 1.23, 22.999], [1.557, 0.04, 16.734], [5.11, 7.852, 24.485], [3.361, 3.892, 24.102], [5.336, 6.128, 16.981], [5.112, 1.23, 22.999], [8.718, 9.026, 14.913], [1.657, 7.149, 20.939], [6.75, 9.492, 18.804], [3.359, 2.641, 22.516], [8.469, 0.314, 19.171], [5.014, 1.555, 20.759], [1.614, 5.04, 24.536], [3.36, 0.114, 22.714], [8.61, 6.486, 23.017], [1.61, 2.6, 24.47], [6.84, 1.58, 18.849], [1.374, 7.141, 17.452], [8.611, 10.297, 24.533], [10.361, 5.37, 22.724], [6.909, 8.137, 20.448], [10.359, 9.15, 24.112], [1.596, 0.36, 18.659], [1.681, 5.034, 17.222], [5.11, 2.599, 24.471], [10.353, 2.645, 22.518], [8.574, 5.318, 19.337], [5.111, 5.039, 24.535], [10.364, 7.85, 20.357], [10.351, 7.897, 22.53], [8.608, 7.854, 24.491], [8.616, 6.717, 20.923], [6.859, 2.643, 22.517], [7.066, 6.843, 18.888], [8.61, 1.233, 23.002], [6.737, 2.98, 20.433], [5.113, 6.482, 23.013], [6.862, 3.892, 24.105], [8.764, 9.21, 20.365], [5.206, 9.228, 20.738], [1.488, 4.073, 20.617], [5.152, 0.206, 19.273], [3.36, 9.148, 24.108], [6.862, 5.368, 22.721], [1.612, 10.295, 24.53], [10.374, 2.854, 20.318], [5.109, 10.295, 24.531], [1.608, 7.854, 24.483], [8.612, 5.041, 24.537], [5.183, 5.648, 18.969], [3.146, 3.096, 20.467], [6.861, 9.148, 24.111], [10.392, 6.959, 16.15], [1.611, 6.483, 23.013], [6.861, 0.115, 22.717], [3.358, 7.893, 22.528], [8.563, 4.011, 20.817], [7.586, 8.284, 16.86], [4.163, 5.85, 15.253], [6.955, 9.698, 13.849], [9.942, 0.561, 15.581], [6.368, 2.107, 16.425], [9.536, 7.172, 14.106], [6.205, 9.887, 15.783], [5.059, 4.104, 20.661], [9.818, 3.907, 18.593], [10.286, 1.198, 18.992], [4.558, 0.823, 17.47], [3.681, 9.951, 15.702], [3.24, 9.882, 19.38], [7.912, 1.087, 13.812], [5.231, 7.63, 11.547], [9.991, 4.291, 16.094], [3.368, 1.453, 14.498], [2.74, 7.629, 16.076], [8.622, 2.385, 16.206], [7.577, 7.859, 12.933]]}, "structure_after_r2SCAN": {"cell_angstrom": [10.5, 10.5, 30.0], "elements": "O Si Si Si O O O Si O O O Si Si O Si O Si Si Si O Si O O Si O O O Si Si O O O O O Si O O Si O O Si O O O O Si O O Si O O O O Si O Si O O O Si Si O O Si O O O O O O O O O O O O O O O Hf O O O Hf O O O Hf O O Hf O Hf O O O O Hf O O O Hf O O Hf O O Hf Hf Hf O O O Hf O Hf O O O O O Hf Hf Hf Hf O O O Hf Hf O O Hf O O O Hf Hf Hf O Hf O O O La La Lu La La Lu O O O O O La O O O La O O O O", "tags": "00111100000110111001000110100110001110100111110011010100111110001101111012212111111212121221211121122221122121122121221212122111122212221121222111111111111111111111", "positions_angstrom": [[3.377, 3.662, 6.14], [4.443, 4.417, 7.124], [6.777, 6.092, 9.315], [2.768, 4.128, 17.503], [8.206, 5.789, 14.773], [1.896, 6.023, 11.806], [4.053, 10.207, 8.589], [3.452, 9.07, 7.586], [10.32, 10.194, 5.954], [0.429, 7.787, 7.237], [9.6, 4.135, 7.451], [4.29, 8.869, 12.044], [4.82, 0.38, 9.846], [0.727, 4.237, 5.496], [7.099, 4.924, 13.97], [1.122, 2.891, 15.21], [1.419, 7.582, 11.579], [1.226, 7.245, 8.585], [0.24, 4.218, 8.57], [3.496, 7.363, 18.729], [5.361, 7.169, 7.068], [0.87, 9.965, 8.408], [9.397, 2.346, 5.463], [6.699, 7.112, 11.965], [0.763, 1.323, 10.268], [4.699, 8.564, 6.682], [7.312, 1.778, 11.308], [9.644, 3.925, 5.864], [10.428, 0.563, 9.084], [2.793, 8.409, 11.796], [8.896, 0.428, 9.682], [4.219, 6.012, 7.001], [7.773, 5.666, 8.096], [6.551, 6.678, 6.076], [0.272, 2.645, 11.101], [0.245, 5.313, 13.716], [10.162, 3.662, 9.974], [0.819, 9.331, 6.908], [6.194, 5.945, 13.017], [2.749, 7.837, 8.424], [1.814, 3.294, 6.343], [7.512, 6.629, 10.643], [4.763, 9.058, 13.583], [3.499, 3.768, 16.087], [6.03, 4.227, 14.94], [1.481, 4.828, 12.819], [6.019, 4.172, 6.731], [0.948, 5.666, 8.681], [7.46, 1.208, 9.785], [6.871, 2.48, 8.891], [9.992, 1.498, 7.83], [0.374, 8.108, 12.635], [1.41, 1.772, 5.932], [5.463, 3.283, 9.377], [2.364, 9.515, 6.458], [7.235, 5.285, 6.586], [4.427, 10.291, 11.285], [1.379, 3.452, 11.924], [0.813, 7.766, 10.071], [8.114, 2.339, 12.594], [2.682, 3.056, 14.802], [4.112, 3.984, 8.649], [5.928, 7.349, 8.596], [10.37, 1.303, 6.249], [6.065, 4.72, 9.9], [9.691, 2.182, 12.226], [1.483, 3.366, 7.941], [6.385, 10.523, 9.595], [4.675, 2.003, 10.036], [7.8, 3.878, 12.93], [2.768, 4.406, 13.791], [8.346, 4.826, 5.47], [8.971, 10.522, 17.26], [3.449, 5.911, 22.646], [10.448, 0.66, 22.643], [8.601, 2.002, 20.774], [6.948, 8.438, 22.456], [6.954, 4.783, 18.737], [2.257, 2.83, 18.324], [3.539, 8.537, 20.323], [5.255, 7.271, 20.688], [1.78, 1.991, 20.742], [10.25, 7.02, 18.779], [10.449, 4.437, 24.032], [0.995, 9.253, 18.755], [8.697, 3.143, 24.403], [3.936, 4.58, 18.503], [1.698, 1.773, 22.926], [1.618, 0.409, 16.625], [5.197, 8.395, 24.411], [3.449, 4.435, 24.029], [5.447, 6.604, 16.875], [5.2, 1.772, 22.926], [8.765, 9.305, 14.793], [1.747, 7.653, 20.869], [6.829, 9.965, 18.733], [3.447, 3.184, 22.442], [8.549, 0.803, 19.074], [5.091, 2.068, 20.669], [1.702, 5.583, 24.463], [3.448, 0.657, 22.64], [8.698, 7.029, 22.943], [1.698, 3.143, 24.396], [6.899, 2.047, 18.74], [1.429, 7.466, 17.402], [8.699, 10.84, 24.46], [10.449, 5.913, 22.65], [6.998, 8.63, 20.375], [10.447, 9.692, 24.038], [1.667, 0.763, 18.537], [1.801, 5.391, 17.139], [5.198, 3.142, 24.398], [10.441, 3.188, 22.445], [8.671, 5.771, 19.294], [5.199, 5.582, 24.461], [10.448, 8.335, 20.278], [10.439, 8.439, 22.457], [8.696, 8.396, 24.418], [8.7, 7.222, 20.85], [6.947, 3.186, 22.443], [7.152, 7.311, 18.826], [8.698, 1.776, 22.928], [6.819, 3.461, 20.339], [5.2, 7.024, 22.939], [6.95, 4.435, 24.031], [8.861, 9.7, 20.249], [5.293, 9.728, 20.668], [1.59, 4.572, 20.475], [5.222, 0.676, 19.203], [3.448, 9.691, 24.035], [6.95, 5.911, 22.648], [1.7, 10.838, 24.457], [10.49, 3.318, 20.25], [5.197, 10.838, 24.458], [1.696, 8.396, 24.41], [8.7, 5.584, 24.464], [5.27, 6.119, 18.898], [3.244, 3.584, 20.388], [6.948, 9.69, 24.037], [10.432, 7.241, 16.098], [1.698, 7.025, 22.94], [6.949, 0.658, 22.643], [3.446, 8.436, 22.454], [8.666, 4.501, 20.772], [7.667, 8.668, 16.836], [4.249, 6.208, 15.177], [6.983, 9.876, 13.747], [10.03, 0.878, 15.426], [6.468, 2.268, 16.201], [9.588, 7.397, 14.057], [6.216, 10.117, 15.662], [5.144, 4.621, 20.576], [9.891, 4.336, 18.526], [10.392, 1.625, 18.944], [4.644, 1.124, 17.346], [3.718, 10.214, 15.625], [3.299, 10.356, 19.346], [7.73, 1.377, 13.829], [5.345, 7.806, 11.408], [10.09, 4.57, 16.04], [3.482, 1.734, 14.429], [2.773, 7.966, 16.006], [8.746, 2.689, 16.062], [7.678, 8.056, 12.8]]}, "run_times": ["melt and quench of 2 cells with the learned potential PET-MAD, 64 runs (164 atoms): 2,238 to 6,788 s each on 4 vCPUs (AMD EPYC, Intel Xeon).", "r²SCAN relaxation, 128 runs (164 atoms): 142 to 1,430 s each on 16 vCPUs (AMD EPYC, Intel Xeon).", "HSE06 single point, 4 runs (164 atoms): 454 to 847 s each on 16 vCPUs (AMD EPYC, Intel Xeon)."]}